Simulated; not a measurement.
{"series": "A free film of monoclinic (P2₁/c) Hf0.5Zr0.5O2 with (010) faces, 6 layers of cations thick, bare", "what_changes": "the strain", "about": "These values are gathered from the members' own records, and the series may have further members that aren't given here. A pair of members is compared in the methods that have both. The methods disagree on it if two put it in opposite orders, each by more than any stated margin, and it's otherwise too close to tell if one is within that margin. Signs are counted likewise. A percentage is null where the mean size is within the margin. Agreement between methods doesn't show that they're right.", "quantities": [{"quantity": "the mean surface energy of its two faces, in J/m²", "methods_and_checks": ["Single points, in VASP unless another code is named, on r²SCAN+rVV10 structures that the learned potential PET-MAD searched, at 0 K with static nuclei. One-shot HSE06 is HSE06's energy and levels on r²SCAN+rVV10's orbitals, without self-consistency. r²SCAN+rVV10's bare surface energies, as means over Wulff shapes, against 17 measured on oxides, nearly all by calorimetry on powders: 28% off on average (our mark is 25%), and 7 are too large in size; the changes between them are 79% off (mark 50%), and 37 of 49 go the right way. This missed our marks. The measurements disagree too: monoclinic ZrO2 has 3.45 J/m² by its heat of solution (Radha et al., 2009), and 1.93 by that of adsorbing water (Drazin and Castro, 2015). r²SCAN+rVV10's shifts of the outer atoms, against 18 from diffraction on TiO2, Al2O3, MgO and ZnO: 64% off on average (our mark is 40%), and 12 are too large in size; 16 of 18 have the right sign. This missed our marks. A search with twice the effort, from another seed, found a lower form, by over 0.02 J/m², in 0 of 40 bare films that keep their phase. The largest gain was 0.00 J/m², or 0% of their mean surface energy. The records give the forms so found, but a film with no such start may have missed as much."], "members": [{"member": "at -3% biaxial strain", "r²SCAN+rVV10": 1.725, "r²SCAN": 1.475, "PBEsol": 1.4, "LDA": 1.64, "one-shot HSE06": 1.325, "HSE06": 1.321}, {"member": "at -1.5% biaxial strain", "r²SCAN+rVV10": 1.683, "r²SCAN": 1.447, "PBEsol": 1.374, "LDA": 1.616, "one-shot HSE06": 1.312, "HSE06": 1.31}, {"member": "at its crystal's own lattice", "r²SCAN+rVV10": 1.688, "r²SCAN": 1.465, "PBEsol": 1.396, "LDA": 1.647, "one-shot HSE06": 1.356, "HSE06": 1.355}, {"member": "at +1.5% biaxial strain", "r²SCAN+rVV10": 1.754, "r²SCAN": 1.539, "PBEsol": 1.47, "LDA": 1.737, "one-shot HSE06": 1.454, "HSE06": 1.454}, {"member": "at +3% biaxial strain", "r²SCAN+rVV10": 1.858, "r²SCAN": 1.647, "PBEsol": 1.57, "LDA": 1.838, "one-shot HSE06": 1.576, "HSE06": 1.576}, {"member": "with its lattice free", "r²SCAN+rVV10": 1.64, "r²SCAN": 1.429, "PBEsol": 1.347, "LDA": 1.559, "one-shot HSE06": 1.305, "HSE06": 1.305}], "agreement": {"margin": 0.02, "all methods": {"on_each_member's_sign": {"agree": 6, "disagree": 0}, "on_each_pair's_order": {"agree": 10, "disagree": 1, "too_close_to_tell": 4}}, "r²SCAN against r²SCAN+rVV10": {"on_each_member's_sign": {"agree": 6, "disagree": 0}, "on_each_pair's_order": {"agree": 12, "disagree": 0, "too_close_to_tell": 3}, "mean_difference": -0.224, "mean_absolute_difference_as_percent_of_the_mean_size": 13.0, "mean_absolute_difference_in_changes_between_members_as_percent_of_their_mean_size": 20.7}, "PBEsol against r²SCAN+rVV10": {"on_each_member's_sign": {"agree": 6, "disagree": 0}, "on_each_pair's_order": {"agree": 13, "disagree": 0, "too_close_to_tell": 2}, "mean_difference": -0.299, "mean_absolute_difference_as_percent_of_the_mean_size": 17.3, "mean_absolute_difference_in_changes_between_members_as_percent_of_their_mean_size": 20.1}, "LDA against r²SCAN+rVV10": {"on_each_member's_sign": {"agree": 6, "disagree": 0}, "on_each_pair's_order": {"agree": 13, "disagree": 0, "too_close_to_tell": 2}, "mean_difference": -0.0518, "mean_absolute_difference_as_percent_of_the_mean_size": 3.0, "mean_absolute_difference_in_changes_between_members_as_percent_of_their_mean_size": 41.0}, "one-shot HSE06 against r²SCAN+rVV10": {"on_each_member's_sign": {"agree": 6, "disagree": 0}, "on_each_pair's_order": {"agree": 10, "disagree": 1, "too_close_to_tell": 4}, "mean_difference": -0.337, "mean_absolute_difference_as_percent_of_the_mean_size": 19.5, "mean_absolute_difference_in_changes_between_members_as_percent_of_their_mean_size": 60.1}, "HSE06 against r²SCAN+rVV10": {"on_each_member's_sign": {"agree": 6, "disagree": 0}, "on_each_pair's_order": {"agree": 10, "disagree": 1, "too_close_to_tell": 4}, "mean_difference": -0.338, "mean_absolute_difference_as_percent_of_the_mean_size": 19.6, "mean_absolute_difference_in_changes_between_members_as_percent_of_their_mean_size": 62.0}}}, {"quantity": "the film's energy over the compound's usual crystal, in meV per cation", "methods_and_checks": ["Single points, in VASP unless another code is named, on r²SCAN+rVV10 structures that the learned potential PET-MAD searched, at 0 K with static nuclei. One-shot HSE06 is HSE06's energy and levels on r²SCAN+rVV10's orbitals, without self-consistency. r²SCAN+rVV10's bare surface energies, as means over Wulff shapes, against 17 measured on oxides, nearly all by calorimetry on powders: 28% off on average (our mark is 25%), and 7 are too large in size; the changes between them are 79% off (mark 50%), and 37 of 49 go the right way. This missed our marks. The measurements disagree too: monoclinic ZrO2 has 3.45 J/m² by its heat of solution (Radha et al., 2009), and 1.93 by that of adsorbing water (Drazin and Castro, 2015). r²SCAN+rVV10's shifts of the outer atoms, against 18 from diffraction on TiO2, Al2O3, MgO and ZnO: 64% off on average (our mark is 40%), and 12 are too large in size; 16 of 18 have the right sign. This missed our marks. A search with twice the effort, from another seed, found a lower form, by over 0.02 J/m², in 0 of 40 bare films that keep their phase. The largest gain was 0.00 J/m², or 0% of their mean surface energy. The records give the forms so found, but a film with no such start may have missed as much."], "members": [{"member": "at -3% biaxial strain", "r²SCAN+rVV10": 499.6, "r²SCAN": 450.4, "PBEsol": 412.4, "LDA": 446.6, "one-shot HSE06": 409.4, "HSE06": 409.2}, {"member": "at -1.5% biaxial strain", "r²SCAN+rVV10": 463.2, "r²SCAN": 407.6, "PBEsol": 379.8, "LDA": 431.0, "one-shot HSE06": 370.9, "HSE06": 370.7}, {"member": "at its crystal's own lattice", "r²SCAN+rVV10": 466.4, "r²SCAN": 404.7, "PBEsol": 385.7, "LDA": 455.2, "one-shot HSE06": 374.6, "HSE06": 374.4}, {"member": "at +1.5% biaxial strain", "r²SCAN+rVV10": 510.0, "r²SCAN": 442.4, "PBEsol": 430.4, "LDA": 519.6, "one-shot HSE06": 419.5, "HSE06": 419.3}, {"member": "at +3% biaxial strain", "r²SCAN+rVV10": 592.4, "r²SCAN": 519.1, "PBEsol": 511.7, "LDA": 620.2, "one-shot HSE06": 504.0, "HSE06": 503.6}, {"member": "with its lattice free", "r²SCAN+rVV10": 453.1, "r²SCAN": 394.9, "PBEsol": 372.1, "LDA": 430.9, "one-shot HSE06": 360.7, "HSE06": 360.5}], "agreement": {"margin": 3.0, "all methods": {"on_each_member's_sign": {"agree": 6, "disagree": 0}, "on_each_pair's_order": {"agree": 11, "disagree": 2, "too_close_to_tell": 2}}, "r²SCAN against r²SCAN+rVV10": {"on_each_member's_sign": {"agree": 6, "disagree": 0}, "on_each_pair's_order": {"agree": 13, "disagree": 1, "too_close_to_tell": 1}, "mean_difference": -60.9, "mean_absolute_difference_as_percent_of_the_mean_size": 12.2, "mean_absolute_difference_in_changes_between_members_as_percent_of_their_mean_size": 18.4}, "PBEsol against r²SCAN+rVV10": {"on_each_member's_sign": {"agree": 6, "disagree": 0}, "on_each_pair's_order": {"agree": 15, "disagree": 0}, "mean_difference": -82.1, "mean_absolute_difference_as_percent_of_the_mean_size": 16.5, "mean_absolute_difference_in_changes_between_members_as_percent_of_their_mean_size": 5.3}, "LDA against r²SCAN+rVV10": {"on_each_member's_sign": {"agree": 6, "disagree": 0}, "on_each_pair's_order": {"agree": 13, "disagree": 1, "too_close_to_tell": 1}, "mean_difference": -13.5, "mean_absolute_difference_as_percent_of_the_mean_size": 5.2, "mean_absolute_difference_in_changes_between_members_as_percent_of_their_mean_size": 62.1}, "one-shot HSE06 against r²SCAN+rVV10": {"on_each_member's_sign": {"agree": 6, "disagree": 0}, "on_each_pair's_order": {"agree": 15, "disagree": 0}, "mean_difference": -90.9, "mean_absolute_difference_as_percent_of_the_mean_size": 18.3, "mean_absolute_difference_in_changes_between_members_as_percent_of_their_mean_size": 3.2}, "HSE06 against r²SCAN+rVV10": {"on_each_member's_sign": {"agree": 6, "disagree": 0}, "on_each_pair's_order": {"agree": 15, "disagree": 0}, "mean_difference": -91.2, "mean_absolute_difference_as_percent_of_the_mean_size": 18.3, "mean_absolute_difference_in_changes_between_members_as_percent_of_their_mean_size": 3.1}}}, {"quantity": "the film's gap, in eV", "methods_and_checks": ["Single points, in VASP unless another code is named, on r²SCAN+rVV10 structures that the learned potential PET-MAD searched, at 0 K with static nuclei. One-shot HSE06 is HSE06's energy and levels on r²SCAN+rVV10's orbitals, without self-consistency. The crystals' ionisation energies in HSE06, one-shot or self-consistent, against 9 from photoemission on oxides and GaN: 7% off on average (our mark is 10%), and 3 are too large in size; the changes between them are 71% off (mark 50%), and 24 of 27 go the right way. This missed our marks. A search with twice the effort, from another seed, found a lower form, by over 0.02 J/m², in 0 of 40 bare films that keep their phase. The largest gain was 0.00 J/m², or 0% of their mean surface energy. The records give the forms so found, but a film with no such start may have missed as much. One-shot gaps are wider than self-consistent ones by 10% in TiO2, 32% in CeO2, and within 5% of them in our other compounds that had both."], "members": [{"member": "at -3% biaxial strain", "r²SCAN+rVV10": 4.1, "one-shot HSE06": 5.32, "HSE06": 5.24}, {"member": "at -1.5% biaxial strain", "r²SCAN+rVV10": 4.14, "one-shot HSE06": 5.35, "HSE06": 5.27}, {"member": "at its crystal's own lattice", "r²SCAN+rVV10": 4.12, "one-shot HSE06": 5.33, "HSE06": 5.24}, {"member": "at +1.5% biaxial strain", "r²SCAN+rVV10": 4.03, "one-shot HSE06": 5.25, "HSE06": 5.15}, {"member": "at +3% biaxial strain", "r²SCAN+rVV10": 3.89, "one-shot HSE06": 5.12, "HSE06": 5.01}, {"member": "with its lattice free", "r²SCAN+rVV10": 4.15, "one-shot HSE06": 5.36, "HSE06": 5.28}], "agreement": {"margin": 0.05, "all methods": {"on_each_member's_sign": {"agree": 6, "disagree": 0}, "on_each_pair's_order": {"agree": 9, "disagree": 0, "too_close_to_tell": 6}}, "one-shot HSE06 against r²SCAN+rVV10": {"on_each_member's_sign": {"agree": 6, "disagree": 0}, "on_each_pair's_order": {"agree": 9, "disagree": 0, "too_close_to_tell": 6}, "mean_difference": 1.22, "mean_absolute_difference_as_percent_of_the_mean_size": 29.9, "mean_absolute_difference_in_changes_between_members_as_percent_of_their_mean_size": 8.5}, "HSE06 against r²SCAN+rVV10": {"on_each_member's_sign": {"agree": 6, "disagree": 0}, "on_each_pair's_order": {"agree": 9, "disagree": 0, "too_close_to_tell": 6}, "mean_difference": 1.13, "mean_absolute_difference_as_percent_of_the_mean_size": 27.7, "mean_absolute_difference_in_changes_between_members_as_percent_of_their_mean_size": 8.5}}}, {"quantity": "the crystal's ionisation energy through the film's faces, as their mean, in eV", "methods_and_checks": ["Single points, in VASP unless another code is named, on r²SCAN+rVV10 structures that the learned potential PET-MAD searched, at 0 K with static nuclei. One-shot HSE06 is HSE06's energy and levels on r²SCAN+rVV10's orbitals, without self-consistency. The crystals' ionisation energies in HSE06, one-shot or self-consistent, against 9 from photoemission on oxides and GaN: 7% off on average (our mark is 10%), and 3 are too large in size; the changes between them are 71% off (mark 50%), and 24 of 27 go the right way. This missed our marks. A search with twice the effort, from another seed, found a lower form, by over 0.02 J/m², in 0 of 40 bare films that keep their phase. The largest gain was 0.00 J/m², or 0% of their mean surface energy. The records give the forms so found, but a film with no such start may have missed as much. One-shot gaps are wider than self-consistent ones by 10% in TiO2, 32% in CeO2, and within 5% of them in our other compounds that had both."], "members": [{"member": "at -3% biaxial strain", "r²SCAN+rVV10": 8.35, "one-shot HSE06": 9.09, "HSE06": 9.13}, {"member": "at -1.5% biaxial strain", "r²SCAN+rVV10": 8.33, "one-shot HSE06": 9.07, "HSE06": 9.08}, {"member": "at its crystal's own lattice", "r²SCAN+rVV10": 8.16, "one-shot HSE06": 8.89, "HSE06": 8.91}, {"member": "at +1.5% biaxial strain", "r²SCAN+rVV10": 8.11, "one-shot HSE06": 8.84, "HSE06": 8.85}, {"member": "at +3% biaxial strain", "r²SCAN+rVV10": 8.16, "one-shot HSE06": 8.89, "HSE06": 8.9}, {"member": "with its lattice free", "r²SCAN+rVV10": 8.14, "one-shot HSE06": 8.87, "HSE06": 8.89}], "agreement": {"margin": 0.05, "all methods": {"on_each_member's_sign": {"agree": 6, "disagree": 0}, "on_each_pair's_order": {"agree": 8, "disagree": 0, "too_close_to_tell": 7}}, "one-shot HSE06 against r²SCAN+rVV10": {"on_each_member's_sign": {"agree": 6, "disagree": 0}, "on_each_pair's_order": {"agree": 8, "disagree": 0, "too_close_to_tell": 7}, "mean_difference": 0.733, "mean_absolute_difference_as_percent_of_the_mean_size": 8.9, "mean_absolute_difference_in_changes_between_members_as_percent_of_their_mean_size": 4.5}, "HSE06 against r²SCAN+rVV10": {"on_each_member's_sign": {"agree": 6, "disagree": 0}, "on_each_pair's_order": {"agree": 8, "disagree": 0, "too_close_to_tell": 7}, "mean_difference": 0.752, "mean_absolute_difference_as_percent_of_the_mean_size": 9.2, "mean_absolute_difference_in_changes_between_members_as_percent_of_their_mean_size": 13.0}}}, {"quantity": "the mean surface stress, in N/m", "methods_and_checks": ["Single points, in VASP unless another code is named, on r²SCAN+rVV10 structures that the learned potential PET-MAD searched, at 0 K with static nuclei. One-shot HSE06 is HSE06's energy and levels on r²SCAN+rVV10's orbitals, without self-consistency. It hasn't been checked against measurements. A search with twice the effort, from another seed, found a lower form, by over 0.02 J/m², in 0 of 40 bare films that keep their phase. The largest gain was 0.00 J/m², or 0% of their mean surface energy. The records give the forms so found, but a film with no such start may have missed as much."], "members": [{"member": "at -3% biaxial strain", "r²SCAN+rVV10": -0.61}, {"member": "at -1.5% biaxial strain", "r²SCAN+rVV10": 0.91}, {"member": "at its crystal's own lattice", "r²SCAN+rVV10": 2.83}, {"member": "at +1.5% biaxial strain", "r²SCAN+rVV10": 4.87}, {"member": "at +3% biaxial strain", "r²SCAN+rVV10": 5.69}]}]}